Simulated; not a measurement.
{"formula": "Ag2HgSiSe2S2", "space_group": "C2", "property": "infrared spectrum", "method": {"name": "r²SCAN, from the harmonic vibrations at Γ and the Born charges", "program": "dft", "known_error": "In our tests of r²SCAN on 200 measured infrared and Raman lines of 41 crystals, half of the frequencies were within 1.6% and nine in ten within 7%, soft ones worst, but no intensity was compared with a measurement."}, "notes": ["By symmetry, the optical modes are 10A + 11B, seen in both Raman and infrared spectra.", "Only a few kinds of bond are examined in naming a mode's motion, so it may also stretch others.", "The lines are at their harmonic, transverse frequencies. Stability away from Γ wasn't calculated. Intensities are areas, averaged over directions and for a mole of the formula as it's written. A relative one has the largest as 100. Brackets give the direction of the field that is absorbed. Only the main shares of the kinetic energy are given.", "The values leave out spin–orbit coupling.", "The remaining notes are on the crystal's structure and ground state.", "r²SCAN puts Cu's and Ag's filled d levels too high, so such a compound's gap is typically 0.6 to 1.1 eV too narrow, and can close."], "caution": "Some of these results are doubtful; see the notes after them.", "structure": {"cell": {"a": 13.01, "b": 5.686, "c": 5.719, "beta": 115.34}, "sites": [["Ag", "4c", 0.2474, 0, 0.2932], ["Hg", "2a", 0, 0.567, 0], ["Si", "2b", 0, 0.0476, 0.5], ["Se", "4c", 0.1254, 0.8135, 0.8263], ["S", "4c", 0.1044, 0.2489, 0.3724]], "relaxed_in": "r²SCAN", "starting_structure": "a calculated one from the Open Quantum Materials Database"}, "values": {"infrared_active_lines": 21, "strongest_line_cm-1": 444, "its_intensity_km_per_mol": 681, "total_intensity_km_per_mol": 2381, "highest_polar_longitudinal_frequency_cm-1": 524, "lines": [{"frequency_cm-1": 23, "symmetry": "B (⊥ b)", "relative_intensity": 0, "raman_active": true, "kinetic_energy": "Hg 46%, Ag 38%"}, {"frequency_cm-1": 24, "symmetry": "A (∥ b)", "relative_intensity": 0, "raman_active": true, "kinetic_energy": "Hg 44%, Ag 43%"}, {"frequency_cm-1": 43, "symmetry": "A (∥ b)", "relative_intensity": 2, "raman_active": true, "kinetic_energy": "Ag 82%"}, {"frequency_cm-1": 44, "symmetry": "B (⊥ b)", "relative_intensity": 1, "raman_active": true, "kinetic_energy": "Hg 58%, Ag 17%"}, {"frequency_cm-1": 57, "symmetry": "B (⊥ b)", "relative_intensity": 1, "raman_active": true, "kinetic_energy": "Ag 89%"}, {"frequency_cm-1": 63, "symmetry": "A (∥ b)", "relative_intensity": 0, "raman_active": true, "kinetic_energy": "Ag 89%"}, {"frequency_cm-1": 107, "symmetry": "A (∥ b)", "relative_intensity": 22, "raman_active": true, "kinetic_energy": "Se 47%, Ag 26%"}, {"frequency_cm-1": 111, "symmetry": "B (⊥ b)", "relative_intensity": 15, "raman_active": true, "kinetic_energy": "Ag 42%, Se 38%"}, {"frequency_cm-1": 130, "symmetry": "B (⊥ b)", "relative_intensity": 21, "raman_active": true, "kinetic_energy": "Se 40%, Ag 29%"}, {"frequency_cm-1": 151, "symmetry": "B (⊥ b)", "relative_intensity": 2, "raman_active": true, "kinetic_energy": "Se 77%"}, {"frequency_cm-1": 163, "symmetry": "A (∥ b)", "relative_intensity": 2, "raman_active": true, "kinetic_energy": "Se 87%"}, {"frequency_cm-1": 171, "symmetry": "A (∥ b)", "relative_intensity": 0, "raman_active": true, "kinetic_energy": "Se 80%"}, {"frequency_cm-1": 196, "symmetry": "B (⊥ b)", "relative_intensity": 0, "raman_active": true, "kinetic_energy": "S 45%, Se 39%"}, {"frequency_cm-1": 234, "symmetry": "B (⊥ b)", "relative_intensity": 2, "raman_active": true, "kinetic_energy": "S 78%"}, {"frequency_cm-1": 237, "symmetry": "B (⊥ b)", "relative_intensity": 9, "raman_active": true, "kinetic_energy": "S 81%"}, {"frequency_cm-1": 243, "symmetry": "A (∥ b)", "relative_intensity": 2, "raman_active": true, "kinetic_energy": "S 86%"}, {"frequency_cm-1": 252, "symmetry": "A (∥ b)", "relative_intensity": 6, "raman_active": true, "kinetic_energy": "S 76%"}, {"frequency_cm-1": 296, "symmetry": "A (∥ b)", "relative_intensity": 4, "raman_active": true, "kinetic_energy": "S 55%, Si 25%, Se 20%"}, {"frequency_cm-1": 383, "symmetry": "B (⊥ b)", "relative_intensity": 68, "raman_active": true, "kinetic_energy": "Si 83%"}, {"frequency_cm-1": 444, "symmetry": "A (∥ b)", "relative_intensity": 100, "raman_active": true, "kinetic_energy": "Si 55%, S 43%", "motion": "stretches Si–S"}, {"frequency_cm-1": 503, "symmetry": "B (⊥ b)", "relative_intensity": 91, "raman_active": true, "kinetic_energy": "Si 64%, S 36%", "motion": "stretches Si–S"}]}, "ground_state": {"method": "r²SCAN", "program": "dft", "energy_above_hull_meV_per_atom": 37, "magnetic_order": "none"}, "notes_on_the_results": {"notes": ["The second strongest line, at 503 cm⁻¹, is 91% as strong as the strongest, so a small error could make them change places.", "The Born charges, as means over directions and each element's atoms, are 1.15 for Ag, 2.72 for Hg, 2.88 for Si, −1.82 for Se and −2.13 for S. A line's dipole needn't follow from the mean Born charges, since their principal values run from 1.79 to 3.25 for Hg, from −2.81 to −1.11 for Se and from −3.57 to −1.29 for S."]}, "run_times": {"this_property": ["r²SCAN DFPT Γ-point phonons, permittivity and Born charges with their ground state (8 atoms, 128 k-points, 784-point k-mesh for the density and further k-points of its own for the field's response): 5.1 min on 16 vCPUs (AMD EPYC)."]}}